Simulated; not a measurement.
{"what": "The least recoil energy that knocks MoO off a surface, as in sputtering and in the ion step of plasma atomic layer etching", "surface": "Mo(110), with half a layer of O in threefold hollows (2×1), then modified (added F: 8 in the cell, or 7.2 per nm²)", "kick": "It's given to the group MoO, led by its Mo, with ligands that it shared with its neighbours, along the outward normal. All its atoms get the same velocity, whereas a real collision usually hits one. Of a recoil of the Mo alone, only 86% would be the motion of the group as a whole, so its threshold could be quite different.", "series": "Other records change the material, its ending, the modifier, its coverage, the kicked atoms or the angle.", "method": "Born–Oppenheimer molecular dynamics in plane-wave PAW DFT, with r²SCAN in VASP, a cutoff of 400 eV and no dipole correction. It has a shifted 2×2 mesh, Gaussian smearing of 0.2 eV, whose free energy it follows, and the PAW files F, Mo and O.", "search": "The kicked atoms are given one common velocity, and the rest start still, at 0 K. Velocity Verlet moves them on VASP's forces, with no thermostat and a time step that keeps each move under about 0.1 Å. As bonds stretch, the electrons are solved again from spin-polarised starts, and a lower state is taken. A trial near the threshold then goes back to about where that state became the lower. The energy that it still gains is added to the outward motion of the kicked atoms and their ligands. A trial ends once the leading atom has turned back, or has come clear, with whatever it carries, by 2.5 Å more than the covalent radii's sum and at least 4 Å, or by 0.8 Å less once it's over the whole slab and pulled by under 0.2 eV/Å. One that does neither in 1.6 ps or 700 steps, or that nears the slab's next image, counts as not leaving. One that is clear counts as leaving if it has energy to spare. That is its kinetic energy along the normal, less the binding that remains and the numerical drift of the total energy, of which a hot molecule, or one with atoms that weren't kicked, is charged only its rise's share. The binding comes from the slab and the fragment calculated apart, each neutral and as it stands. Kicks are tried until one that takes it off and one that doesn't lie within 6%. That assumes that a stronger kick never does less, which can fail where the atom runs into others or can take them with it. Where that seemed likely, a weaker kick was tried too.", "limits": "This is one site and one direction, and counts only the first flight. What leaves is taken to be neutral, and the electrons stay in their lowest state that was found. Their total spin is free to change, which a real flight may be too quick for, and would then cost more. There are no vibrations, which would spread the threshold, and no spin–orbit coupling, which would lower it for a heavy open-shell atom. It isn't the ion energy at which sputtering begins, since an ion passes on only part of its energy, and that has to be turned outwards.", "check_against_measurements": "Three thresholds in r²SCAN were checked against electron-beam damage. A threshold's largest part is the energy to free an atom, which was checked by 24 elements' cohesive energies, without zero-point or spin–orbit terms. In r²SCAN those are a mean of 0.36 eV (6%) off, and the differences between elements 0.51 eV (25%), of which 94% have the right sign. The three thresholds meet the marks that were set beforehand, but those differences miss theirs, of 20%, so a comparison between elemental solids is rough. Mo's own cohesive energy is 5.70 eV, 16.5% under the measured one (Kittel, 2005). Its bonds to other elements weren't checked.", "slab": "Mo₆₄F₈O₈, over 112 Å². The slab was cut from the bulk crystal, with 4 atomic layers. The lowest 2 are held at the bulk's places. Of the surface before its modification: The pattern of O is borrowed from W(110). The modified layer is the lowest, in r²SCAN+rVV10 in our DFT code, of those that learned potentials proposed after 17,338 trial structures. A plasma leaves a layer that is less ordered, and often thicker. Its lattice is r²SCAN+rVV10's, from our DFT code. Its free atoms were relaxed in r²SCAN in VASP, to a largest force of 0.03 eV/Å.", "threshold_in_r²SCAN": {"eV": 14.9, "between_eV": [14.55, 15.35], "found": "as the middle of those two kicks, to within 2.7%", "the_Mo_leaves_just_above_it_as": "MoF"}, "the_kicked_atoms": {"about": "In r²SCAN, before the kick. Bonds are judged by distance, up to 1.25 times the covalent radii's sum, but none is counted between a compound's cations, and only one for an H on a non-metal. Bader's charges scatter by about 0.1 e between like atoms.", "kicked_mass_Da": 111.9, "depth_of_the_Mo_under_the_highest_atom_Å": 1.42, "bonds_to_the_rest_Å": {"Mo–Mo": [2.67, 2.69, 2.77, 2.77, 2.77, 2.81, 3.12, 3.14, 3.14, 3.19], "Mo–F": [2.11], "Mo–O": [2.04], "O–Mo": [1.99, 2.06]}, "bonds_within_the_group_Å": {"Mo–O": [2.04]}, "in_the_way": "Going straight, a kicked Mo would pass 1.67 Å from O 72. They're 2.04 Å apart at rest, and their covalent radii sum to 2.20. So it probably has to squeeze past, and the threshold may not be a measure of its bonds alone.", "Bader_charges_e": {"the_kicked_Mo": 0.84, "the_whole_group": -0.07, "mean_of_the_atoms_that_hold_it": {"F": -0.65, "Mo": 0.44, "O": -0.91}}}, "frozen_removal_energy": {"about": "The energy to take the kicked atoms far away with every atom frozen, theirs and the slab's, as single points on the r²SCAN structure. The slab and the free atoms are each neutral, and each the lowest that a few starting spins led to. The other methods start from r²SCAN's electronic states, and only rVV10 has long-range dispersion. Nothing relaxes, so it's more than a desorption energy.", "eV": {"r²SCAN": 10.75, "r²SCAN+rVV10": 11.29, "PBEsol": 12.07, "RPBE": 9.22}, "the_methods": "agree that it costs energy", "spread_eV": 2.85, "spread_%_of_r²SCAN's": 26.5, "moments_in_r²SCAN_μB": {"free MoO": 4, "the slab that is left": 0.0}}, "trials_in_r²SCAN": [{"kick_eV": 14.55, "outcome": "the Mo turned back", "after_fs": 340, "steps_calculated": 148, "highest_rise_of_the_group's_centre_Å": 4.44, "gained_by_changes_of_spin_state_eV": 0.03, "drift_of_the_total_energy_%_of_the_kick": 0.0}, {"kick_eV": 15.35, "outcome": "MoF leaves", "kicked_atoms_that_the_Mo_left_behind": ["O"], "after_fs": 227, "steps_calculated": 92, "highest_rise_of_the_group's_centre_Å": 5.26, "kinetic_energy_along_the_normal_eV": 1.7, "binding_that_remains_eV": 0.14, "spare_eV": 1.53, "gained_by_changes_of_spin_state_eV": 0.03, "drift_of_the_total_energy_%_of_the_kick": 0.3}], "the_slowest_flight_that_left": {"about": "In r²SCAN, after the kick of 15.35 eV. The rise, the kinetic energy and the pull are along the normal, for the centre of mass of the kicked atoms with any ligands that hung on them, less any that have broken away. Their moment is that within the PAW spheres, which hold only part of it.", "columns": ["fs", "rise_Å", "kinetic_energy_eV", "the_cell's_potential_energy_eV", "pull_back_eV_per_Å", "moment_μB"], "rows": [[10.19, 0.5, 12.32, 2.61, 9.71, 0.0], [22.0, 1.0, 8.84, 3.67, 3.45, 0.9], [36.86, 1.56, 7.81, 5.8, 1.78, 0.92], [50.81, 2.05, 6.56, 7.0, 3.05, 2.41], [65.5, 2.52, 4.99, 6.49, 3.6, 2.49], [84.01, 3.01, 3.63, 8.5, 1.29, 2.44], [106.93, 3.54, 2.25, 10.12, 3.4, 3.65], [135.6, 4.02, 1.45, 10.76, -0.23, 3.7], [167.26, 4.52, 1.31, 10.77, 0.17, 4.02], [206.31, 5.02, 0.86, 10.71, -0.83, 3.79]], "hardest_pull_eV_per_Å": 9.71, "at_a_rise_of_Å": 0.5, "as_MoF_comes_clear": {"angle_from_the_normal_deg": 15, "kinetic_energy_of_its_sideways_motion_eV": 0.13, "kinetic_energy_of_its_rotation_and_vibration_eV": 0.3, "kinetic_energy_of_the_slab_eV": 1.23, "largest_move_of_an_atom_of_the_slab_Å": 1.24}}, "tests_of_the_method": {"The frozen removal energy in r²SCAN on a Γ-centred 3×3 mesh": {"eV": 10.85, "difference_eV": 0.1, "difference_%": 1.0}}, "structure": {"about": "In Å, with atoms counted from 0.", "cell": [[10.891, 0.0, 0.0], [-3.63, 10.268, 0.0], [0.0, 0.0, 22.1]], "symbols": ["Mo", "Mo", "Mo", "Mo", "Mo", "Mo", "Mo", "Mo", "Mo", "Mo", "Mo", "Mo", "Mo", "Mo", "Mo", "Mo", "Mo", "Mo", "Mo", "Mo", "Mo", "Mo", "Mo", "Mo", "Mo", "Mo", "Mo", "Mo", "Mo", "Mo", "Mo", "Mo", "Mo", "Mo", "Mo", "Mo", "Mo", "Mo", "Mo", "Mo", "Mo", "Mo", "Mo", "Mo", "Mo", "Mo", "Mo", "Mo", "O", "O", "O", "O", "F", "F", "F", "F", "Mo", "Mo", "Mo", "Mo", "Mo", "Mo", "Mo", "Mo", "Mo", "Mo", "Mo", "Mo", "Mo", "Mo", "Mo", "Mo", "O", "O", "O", "O", "F", "F", "F", "F"], "positions": [[0.908, 1.284, 2.0], [0.0, 3.851, 2.0], [-0.908, 6.418, 2.0], [-1.815, 8.985, 2.0], [3.63, 1.284, 2.0], [2.723, 3.851, 2.0], [1.815, 6.418, 2.0], [0.908, 8.985, 2.0], [6.353, 1.284, 2.0], [5.446, 3.851, 2.0], [4.538, 6.418, 2.0], [3.63, 8.985, 2.0], [9.076, 1.284, 2.0], [8.168, 3.851, 2.0], [7.261, 6.418, 2.0], [6.353, 8.985, 2.0], [1.815, 2.567, 4.223], [0.908, 5.134, 4.223], [0.0, 7.701, 4.223], [2.723, 0.0, 4.223], [4.538, 2.567, 4.223], [3.63, 5.134, 4.223], [2.723, 7.701, 4.223], [5.446, 0.0, 4.223], [7.261, 2.567, 4.223], [6.353, 5.134, 4.223], [5.446, 7.701, 4.223], [8.168, 0.0, 4.223], [-0.908, 2.567, 4.223], [-1.815, 5.134, 4.223], [-2.723, 7.701, 4.223], [0.0, 0.0, 4.223], [2.698, 3.868, 6.447], [1.81, 6.42, 6.469], [5.43, 3.86, 6.497], [4.517, 6.43, 6.436], [8.154, 3.873, 6.464], [7.241, 6.431, 6.455], [-0.011, 3.868, 6.472], [-0.93, 6.431, 6.445], [2.576, 7.758, 8.625], [4.419, 10.411, 8.647], [3.567, 5.178, 8.723], [5.387, 7.742, 8.721], [8.959, 5.184, 8.689], [8.069, 7.797, 8.684], [0.76, 5.194, 8.688], [-0.086, 7.769, 8.67], [3.127, 11.26, 9.901], [6.75, 8.715, 9.893], [1.325, 8.676, 9.87], [-1.401, 8.689, 9.868], [2.26, 6.081, 10.106], [7.731, 6.106, 10.122], [10.434, 6.108, 10.138], [4.073, 8.704, 10.05], [0.883, 9.002, 6.447], [-0.005, 11.554, 6.469], [3.615, 8.995, 6.497], [2.701, 11.564, 6.436], [6.339, 9.007, 6.464], [5.426, 11.565, 6.455], [-1.826, 9.002, 6.472], [-2.746, 11.565, 6.445], [0.761, 12.892, 8.625], [2.604, 15.545, 8.647], [1.752, 10.313, 8.723], [3.572, 12.876, 8.721], [7.144, 10.318, 8.689], [6.254, 12.931, 8.684], [-1.056, 10.328, 8.688], [-1.902, 12.903, 8.67], [1.312, 16.395, 9.901], [4.935, 13.849, 9.893], [-0.49, 13.811, 9.87], [-3.217, 13.823, 9.868], [0.445, 11.216, 10.106], [5.915, 11.24, 10.122], [8.619, 11.242, 10.138], [2.257, 13.838, 10.05]], "held_atoms": [0, 1, 2, 3, 4, 5, 6, 7, 8, 9, 10, 11, 12, 13, 14, 15, 16, 17, 18, 19, 20, 21, 22, 23, 24, 25, 26, 27, 28, 29, 30, 31], "kicked_atoms": [42, 74], "direction_of_the_kick": [0, 0, 1], "moves_of_over_0.2_Å_by_the_end_of_the_trial_at_15.35_eV": {"Mo 40": [0.07, -0.34, 0.04], "Mo 42": [0.45, -0.91, 5.97], "Mo 43": [0.17, 0.32, -0.08], "Mo 46": [0.1, -0.16, -0.1], "O 49": [0.25, 0.04, 0.01], "O 50": [0.21, -0.11, -0.17], "F 52": [0.83, 0.11, 4.85], "F 53": [0.37, 0.12, 0.16], "F 54": [0.14, -0.15, -0.01], "F 55": [0.27, 0.08, 0.04], "Mo 64": [-0.56, 0.35, 0.82], "Mo 65": [-0.17, -0.17, -0.24], "Mo 67": [-0.08, 0.25, 0.34], "Mo 71": [-0.06, -0.18, -0.18], "O 72": [-0.89, 0.49, -0.72], "O 74": [0.16, 0.28, 0.99], "O 75": [0.04, -0.13, -0.15], "F 79": [0.08, 0.28, 0.42]}}, "run_times": ["r²SCAN relaxation in VASP (80 atoms): 1,873 s on 32 vCPUs (Intel Xeon).", "single point in VASP (r²SCAN), 5 runs (78 to 80 atoms): 360 to 1,097 s each on 32 vCPUs (AMD EPYC, Intel Xeon).", "single points of a free atom or molecule in VASP, in several spin states (r²SCAN), 2 runs (2 atoms): 333 to 351 s each on 16 vCPUs (AMD EPYC).", "a leg of a r²SCAN trajectory in VASP, 10 runs (80 atoms): 4,040 to 10,348 s each on 32 vCPUs (AMD EPYC, Intel Xeon).", "single points in VASP (r²SCAN, r²SCAN+rVV10, PBEsol, RPBE), 2 runs (78 to 80 atoms): 365 to 453 s each on 32 vCPUs (AMD EPYC).", "single points of a free atom or molecule in VASP, in several spin states (r²SCAN, r²SCAN+rVV10, PBEsol, RPBE) (2 atoms): 411 s on 16 vCPUs (AMD EPYC).", "r²SCAN single point in VASP, with Bader's charges by critic2 (80 atoms): 398 s on 32 vCPUs (AMD EPYC)."]}